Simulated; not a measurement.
{"material": "amorphous Zn₆₀Sn₄₀ oxide", "nominal_atomic_percent": {"O": 58.33, "Sn": 16.67, "Zn": 25.0}, "how_its_cells_were_made": "The learned potential PET-MAD-S 1.6 cooled 6 melts of about 102 atoms (starting temperature 3100 to 3500 K) at 68 to 77 K/ps, with its pressure corrected to DFT's, to 45% of their starting temperature, and then to 300 K in a few ps. VASP, in r²SCAN+rVV10 without spin, then relaxed each glass's atoms and volume at 0 K. Springs kept the hot anions from pairing. So fast a quench leaves more disorder than a real glass has, and the composition may really crystallise or unmix.", "cell": "Number 5 of 6. One cell's values scatter about the glass's.", "atoms_in_the_cell": {"O": 59, "Sn": 17, "Zn": 25}, "structure": {"method": "A learned potential's quench, last relaxed in r²SCAN+rVV10 by our DFT code.", "cubic_cell_side_angstrom": 10.819, "positions_angstrom": {"O": [[7.64, 10.47, 6.78], [4.2, 4.37, 5.12], [7.93, 6.3, 1.0], [7.76, 8.91, 0.37], [9.04, 5.33, 8.4], [6.09, 2.99, 8.66], [5.65, 1.83, 0.78], [0.89, 7.19, 2.42], [7.94, 3.45, 1.64], [10.78, 0.05, 3.14], [1.97, 1.17, 0.35], [3.61, 3.48, 10.2], [6.07, 5.41, 9.85], [7.91, 7.75, 8.87], [10.32, 10.34, 0.25], [7.93, 0.84, 3.92], [3.67, 4.96, 7.83], [2.67, 5.63, 0.75], [5.49, 9.39, 4.54], [10.54, 0.44, 5.98], [0.86, 8.43, 5.09], [6.76, 6.64, 3.95], [5.67, 9.01, 9.47], [10.07, 0.66, 8.73], [3.1, 7.21, 9.36], [7.44, 0.48, 9.39], [9.1, 8.06, 6.31], [9.72, 3.1, 4.65], [1.24, 5.26, 4.69], [7.89, 0.56, 1.3], [9.01, 2.95, 9.96], [2.76, 10.79, 5.59], [3.79, 7.18, 3.32], [1.94, 9.14, 0.28], [9.04, 8.44, 2.96], [6.22, 7.58, 6.62], [6.87, 3.67, 3.92], [5.4, 4.65, 1.92], [8.68, 2.51, 7.18], [10.47, 7.05, 10.73], [9.24, 5.64, 3.12], [0.87, 3.54, 6.82], [5.22, 0.16, 7.52], [0.98, 4.05, 9.77], [1.62, 1.34, 8.28], [10.8, 9.09, 8.5], [0.32, 3.87, 1.75], [3.53, 2.52, 7.02], [6.78, 4.91, 6.77], [3.34, 7.3, 5.8], [8.97, 5.5, 5.69], [6.33, 2.38, 6.04], [4.96, 7.55, 0.62], [5.08, 1.46, 3.28], [2.87, 10.01, 8.8], [2.82, 10.72, 2.77], [0.85, 6.34, 7.6], [4.6, 10.32, 0.64], [3.07, 2.96, 2.22]], "Sn": [[5.09, 3.83, 6.93], [10.64, 1.94, 7.34], [7.25, 5.16, 2.57], [5.15, 7.44, 4.88], [6.5, 10.48, 0.06], [3.76, 1.17, 1.53], [6.9, 1.36, 7.69], [1.97, 7.09, 4.17], [7.96, 6.58, 7.23], [1.03, 10.6, 9.63], [3.3, 0.56, 7.36], [6.94, 1.94, 2.53], [2.02, 3.71, 0.66], [7.99, 3.65, 5.59], [9.75, 7.04, 1.78], [6.72, 7.26, 10.47], [3.79, 8.85, 10.25]], "Zn": [[9.66, 3.55, 0.72], [1.59, 7.21, 0.48], [4.57, 3.54, 3.44], [5.54, 3.52, 10.65], [4.11, 10.67, 4.19], [8.67, 7.32, 4.51], [4.0, 5.52, 9.78], [10.76, 5.6, 9.25], [2.4, 3.4, 8.53], [6.22, 9.23, 7.62], [9.17, 10.18, 2.16], [10.69, 4.36, 3.55], [0.26, 8.01, 6.87], [7.74, 4.1, 9.1], [9.47, 10.0, 7.22], [9.81, 1.25, 4.28], [1.09, 10.33, 4.71], [1.2, 10.54, 1.68], [10.74, 5.18, 6.37], [9.44, 8.67, 9.91], [2.8, 6.73, 7.53], [6.98, 10.44, 4.96], [9.08, 1.09, 10.38], [2.43, 3.98, 5.71], [4.23, 6.17, 1.76]]}}, "density": {"method": "The volume that VASP's r²SCAN+rVV10 gave after the learned potential's quench.", "known_error": "It was 4% from the measured density (root mean square) in 45 oxide glasses and dense films.", "g_per_cm3": 6.03}, "thermal_conductivity": {"method": "Calculated by the harmonic theory of Allen and Feldman, in r²SCAN+rVV10 without spin, by our plane-wave PAW DFT code. That relaxed the cell's atoms again at its volume, to 0.003 eV/Å, and found its force constants by perturbation theory, at 500 eV and Γ. They were interpolated to 4×4×4 wavevectors, with the long-ranged forces of the Born charges. A mode's diffusivity sums its couplings to the others by the heat flux, and we gave that sum's delta function a Gaussian's standard deviation of 0.96 meV, which is four spacings of the lower half of the modes. The modes have Bose–Einstein statistics, and the structure is frozen at every temperature. Anharmonicity, the long free paths of sound waves, any electrons' heat and a film's interfaces are left out.", "known_error": "It usually reads low, and it failed its check on films. For about 55 bulk oxide glasses at room temperature, it gave a median 0.8 of the measured value, and 0.65 to 1.1 for eight in ten. About a quarter of those were measured as diffusivities, which we multiplied by our own heat capacities. For 19 oxide and nitride films the median was 0.8 too, but that range was 0.5 to 1.6, and it predicted the changes between one laboratory's films no better than assuming none. In–Zn and In–Ga–Zn oxides read 0.45 to 0.75, and no oxide of Hf or Zr could be checked. Other temperatures are nearly unchecked, and the cold values can be much lower still, as Si₃N₄'s was at 100 K.", "at_300_k_w_per_m_k": 0.836, "along_x_y_and_z_at_300_k_w_per_m_k": [0.919, 0.802, 0.787], "by_temperature_w_per_m_k": {"100 K": 0.482, "150 K": 0.626, "200 K": 0.723, "250 K": 0.79, "300 K": 0.836, "400 K": 0.893, "500 K": 0.923, "600 K": 0.941}}, "dielectric_response": {"method": "Perturbation theory in r²SCAN+rVV10 by our DFT code, on a shifted 2×2×2 mesh, with the ions' part from the harmonic modes at Γ. One soft mode can dominate that part in a cell.", "known_error": "These weren't themselves checked against measurements. In 356 oxide cells both constants were a median 2% above those of a method in VASP, whose static constant erred by about 25% against measured oxides. That one was 1.6 to 1.8 times too high for five of nine films with much La or Zr, and only 0.4 to 0.6 of the four highest measured constants, those of Nb₂O₅, SrTa₂O₆, LaLuO₃ and a bismuth borate.", "electronic_dielectric_constant": 4.22, "static_dielectric_constant": 15.2, "mean_born_charges_e": {"O": -2.06, "Sn": 3.96, "Zn": 2.17}}, "run_times": ["r²SCAN+rVV10 relaxation, perturbation theory with a field and Allen–Feldman sums in our DFT code (101 atoms): 695 s on 16 vCPUs (AMD EPYC)."]}